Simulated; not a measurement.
{"formula": "Cd2Ge7O16", "space_group": "P-4b2", "property": "orbital make-up of the electronic states", "method": {"name": "r²SCAN, with Löwdin's projections of the states", "program": "our DFT code", "known_error": "In our tests on 61 crystals, our DFT code and VASP agreed within 0.05 eV on a centre and 1 point on a share nine times in ten, but another choice of orbitals often changes a share by 10 to 60% of itself, and typically moves a centre by 0.1 eV, or by 0.3 for an early metal's d and 0.7 for a metal's p."}, "notes": ["Our DFT code projects the states on free atoms' orbitals, made orthogonal by Löwdin's method, and our own script averages over energy, so counts and shares are approximate.", "A shell's centre is the mean energy of the middle 80% of its filled states, over all its element's atoms, and its marks are the means around their 10% and 90% points. Its count includes its share of the bonds, so a formally empty shell has one too.", "What a shell has below the lowest energy that is counted, as in the 2s bands of N, O and F, is left out, so its count can be short.", "In our tests against measurement (in arXiv:1505.05245 and arXiv:2007.11150), r²SCAN put the d states of Zn and Cd 1.6 to 3.2 eV too high.", "Energies are from the valence-band top, and states are counted down to −12 eV, or −17 for Cd 4d and Ge 4s. A shell may have gaps between its marks, so its centre is a mean and needn't be a level. Weight in a distant band can pull a mark far out, and the centre too.", "The shares of the highest filled and the lowest empty state are means over any states that are degenerate with them. Those within 0.3 eV can differ, since a flatter band nearby can outweigh that state.", "The remaining notes are on the crystal's structure and ground state.", "The gap in r²SCAN is typically 20 to 30% too narrow, by our tests."], "caution": "Some of these results are doubtful; see the notes after them.", "structure": {"cell": {"a": 11.297, "c": 4.648}, "sites": [["Cd", "4g", 0.1636, 0.6636, 0], ["Ge", "2d", 0, 0.5, 0.5], ["Ge", "4g", 0.3648, 0.8648, 0], ["Ge", "8i", 0.0692, 0.1855, 0.4903], ["O", "8i", 0.0007, 0.3818, 0.2513], ["O", "8i", 0.03, 0.2805, 0.7729], ["O", "8i", 0.0649, 0.8611, 0.3337], ["O", "8i", 0.1735, 0.2322, 0.2295]], "relaxed_in": "r²SCAN", "starting_structure": "a calculated one from the Materials Project"}, "values": {"filled_shells": {"Cd 4d": {"electrons_per_atom": 9.9, "centre_eV": -5.85, "lower_mark_eV": -6.4, "upper_mark_eV": -3.9}, "Ge 4s": {"electrons_per_atom": 0.6, "centre_eV": -7.42, "lower_mark_eV": -8.7, "upper_mark_eV": -4.7}, "Ge 4p": {"electrons_per_atom": 1.0, "centre_eV": -4.23, "lower_mark_eV": -6.6, "upper_mark_eV": -2.1}, "O 2p": {"electrons_per_atom": 5.0, "centre_eV": -2.41, "lower_mark_eV": -6.3, "upper_mark_eV": -0.4}}, "shares_within_0.3_eV_of_the_valence_band_top_percent": {"O 2p": 97, "Cd 4d": 1, "the rest": 1}, "shares_within_0.3_eV_of_the_conduction_band_bottom_percent": {"Ge 4s": 35, "O 2p": 9, "Ge 4p": 1, "the rest": 55}, "shares_of_the_highest_filled_state_percent": {"O 2p": 97, "Cd 4d": 1, "the rest": 1}, "shares_of_the_lowest_empty_state_percent": {"Ge 4s": 36, "O 2p": 6, "the rest": 58}}, "ground_state": {"method": "r²SCAN", "program": "our DFT code", "energy_above_hull_meV_per_atom": 12, "magnetic_order": "none"}, "notes_on_the_results": {"notes": ["The rest of the states lies in shells that aren't named, such as most elements' outer s, or in no orbital, as between the atoms. At the conduction-band bottom it is so large that the named shells are a poor description. Most metals' empty p shells aren't projected on, so their neighbours' counts and shares take in part of that weight."]}, "run_times": {"this_property": ["Our DFT code, r²SCAN single point with density of states (50 atoms, 54 k-points, 300-point k-mesh for the density of states): 3.3 min on 16 vCPUs (AMD EPYC)."]}}